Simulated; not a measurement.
{"subject": "A step of wet etching: the Hf–O bond of HfF₃–OSi(OH)₃, attacked in water by HF with H₃O⁺, with 3 further water molecules", "context": "The cluster is a free molecule that stands for one site of a silicate of Hf, with no lattice to hold it. A metal starts with at most four neighbours here, fewer than it has in many solids, and so may react far more easily than its film. Its levels include its uptake of water, which is taken to be fast, so they aren't like for like with a nonmetal's. It can take up only the case's own few waters, which it shares with any second metal, so it may still have too few. The etchant is met in acidified HF. Clusters and etchants are crossed systematically, so this needn't be a workable etch, and one step's rate isn't a film's etch rate.", "cluster_smiles": "O[Si](O)(O)[O:2][Hf:1]([F])([F])[F]", "etchant_smiles": "[FH:3].[OH3+]", "numbered_atoms": "1 is the centre, 2 leaves it, and 3 or an atom like it attacks. Protons on N, O, S and halogens are free to move, so the names are of the starting forms.", "total_charge": 1, "method": {"search": "A learned potential (OrbMol-v2), with a correction for the solvent that we fitted to DFT, searched at random for the complexes, intermediates and saddles, with protons passing directly or by way of the other molecules. It kept only paths on which the named etchant breaks the named bond, though a water may bind the centre too, and which leave the cluster's other bonds whole. So an attack by another of the molecules, on another bond or on a capping group may be faster. It also left out structures with a further bridge to a metal, which can be much lower. Most of that search ran on a quicker network that we taught to copy the potential, which then refined the lowest. A second search tried more of the waters on each metal, and other ways of sharing them and their protons, at the minima and saddles of the likelier paths, and a third did so again at those that then seemed to decide the barrier. DFT converged those that seemed clearly lower, and ωB97M-V chose among them. B3LYP-D4 binds each of a metal's ligands about 10 kJ/mol more weakly than ωB97M-V. That, and its liking for H₃O⁺, were then allowed for in choosing those forms, the paths and the side wells. All structures are closed shells, so no path by way of radicals, or of the solid's own electrons and holes, was searched.", "structures_and_vibrations": "B3LYP-D4 in PySCF, in a C-PCM continuum of water with SMD's radii (but at least 2 Å for metals), then converged the lowest candidates, followed each saddle downhill to both its ends by relaxations in short steps, and gave the vibrations, by differences of its forces. Its basis is def2-SVP on H to F, and def2-TZVP on heavier atoms without the main groups' f functions, with diffuse functions on N, chalcogens and halogens. Every structure, vibration and energy here is from DFT or beyond. ", "energies": "Final energies are single points by PySCF, in the def2-TZVPD basis with density fitting, in SMD's continuum of water at 25 °C, with SMD18's radii for Br and I and at least 2 Å for each metal. Elements past Kr have def2's scalar-relativistic core potentials, and there is no other relativity, no spin–orbit coupling and no counterpoise correction. The second continuum is C-PCM, with 1.2 times the van der Waals radii (1.32 Å for H, and at least 2.4 Å for metals) and no surface tensions. The values in a vacuum are on the same structures. There most ions with two or more negative charges don't bind their last electrons, which only the basis holds in. CCSD(T) is a composite estimate of its basis limit in a vacuum, with ωB97M-V's solvation energy added: Hartree–Fock in quadruple zeta, MP2's correlation extrapolated from triple and quadruple zeta (both by PySCF), and Psi4's DLPNO-CCSD(T) less its local MP2 in triple zeta, with its normal cut-offs, but for a tight one on pairs and looser ones on triples. The bases are jun-cc-pV(n+d)Z for H, B to F and Al to Cl, cc-pwCVnZ for the d block, and aug-cc-pwCVnZ less its highest diffuse shell for the heavier p block, with core potentials from Cu on. The d block's outer cores and the heavier p block's d shells are correlated, and other cores are frozen. On 14 small reactions of ours, the local approximation was 0.014 eV (0.6% of their mean size) from canonical CCSD(T) on average, and at most 0.04 eV (3%), and bound every complex a little too weakly. ωB97M-V was repeated in def2-QZVPPD, as a check of the basis. Psi4 repeated ωB97M-V as a second code, with PCMSolver's IEF-PCM on the same spheres, in the median of five tilings. It began from PySCF's orbitals in a small basis, and took from PySCF SMD's surface tensions and any core potentials' integrals.", "charges_and_bond_orders": "Charges, Wiberg's bond orders (both in intrinsic atomic orbitals) and frontier levels are ωB97M-V's in SMD. Atoms are numbered by their lines in that point's own structure, and angles are in degrees.", "free_energies": "A free energy adds to each method's energy the zero-point and thermal terms of a rigid rotor and harmonic oscillator, with Grimme's free-rotor entropy for soft modes, at 1 mol/L. Each state is the lowest arrangement that was found for it, with no symmetry number or entropy of conformers, so values are for one bond. Changes of conformer and of hydrogen bonds, the moves of protons away from an intermediate's centre or within the reactants' and products' complexes, and a metal's uptake of water are all taken to be fast.", "barriers_and_rates": "The barrier is the largest rise in free energy along the path, from the separate reactants, their complex, or any intermediate that is reached before that rise's top. B3LYP-D4, with estimated thermal terms, judges which minima off the path are so reached. But where such a minimum seemed deep enough to raise the barrier, and its way in lay within about 30 kJ/mol of that top, ωB97M-V at 25 °C settles it for all methods. Every method's barrier is along the path that is lowest by ωB97M-V, which needn't be its own lowest. Rates are Eyring's, with no tunnelling or recrossing. The continuum is that of pure water at 25 °C at every temperature, which is a rough stand-in for a hot or concentrated bath, and its own entropy is counted in the energy. Bringing molecules together costs a gas's entropy here, so a barrier from the separate reactants probably grows too fast with temperature, by roughly 15 kJ/mol in 100 K, and these rates give no reliable activation energy."}, "known_errors": "These calculations missed their check against measurements, in every method. On 31 measured rates of molecules in water, ωB97M-V's barriers are 13 kJ/mol (17%) off on average, which is over a hundredfold in rate. It orders 49 of 53 clearly different pairs of molecules' rates rightly, but its differences are about as far off as the measured ones are large. Against 19 etch rates of Si, Ge and their compounds, each taken as one site's barrier, it's 27 kJ/mol (30%) off, and orders only 16 of 21 clear pairs rightly, so it doesn't predict selectivities. Its 22 activation energies are 30 kJ/mol (51%) too low on average. No molecule tested an oxidation, fluoride's attack on Si, or any bond of Si or Ge but Si–O, and nothing tested HfO₂, ZrO₂, a low-k film or any III–V compound but AlN. For metals, ωB97M-V's barriers are 15 kJ/mol (29%) too low on average for eight exchanges on dissolved Al and Ga. Against nine etch rates of metals' oxides they are 44 (54%) too low, and order only 8 of 14 clear pairs rightly. In our own tests, three new searches in place of the one, with an earlier and less thorough way of following them up, moved 102 barriers by 4 kJ/mol (6%) on average, 13 of them by over 10, and by at most 26. Converging and vibrating the structures again in a triple-zeta basis on every atom moved 21 smaller cases' barriers by 1.2 kJ/mol (1.4%) on average, and by at most 4. The forces leave out the grid's response. Adding it, on a finer grid, moved 34 structures' free energies by 0.3 kJ/mol on average (0.4% of a typical barrier), and by at most 3.", "separate_reactants": {"about": "The zero of every level is the cluster alone at 1 mol/L, and the etchant together with its waters at 1 mol/L, each in the continuum. That leaves out the coming together of HF and H₃O⁺ from a dilute bath, whose free energy is +21 kJ/mol by ωB97M-V at 1 mol/L, from three waters round each. Its metal has taken up no more water there, so the other levels include any that it then binds.", "cluster": {"centre": "Hf6", "centre's_charge": 2.11, "centre's_neighbours": [{"atoms": "Hf6–O5", "group": "O(Si), which leaves", "length_ang": 1.948, "bond_order": 0.89, "charge": -0.94, "hydrogen_bonds_accepted": 0}, {"atoms": "Hf6–F7", "group": "F", "length_ang": 1.946, "bond_order": 0.76, "charge": -0.55, "hydrogen_bonds_accepted": 0, "angle_from_the_leaving_atom": 109}, {"atoms": "Hf6–F8", "group": "F", "length_ang": 1.944, "bond_order": 0.76, "charge": -0.55, "hydrogen_bonds_accepted": 0, "angle_from_the_leaving_atom": 108}, {"atoms": "Hf6–F9", "group": "F", "length_ang": 1.947, "bond_order": 0.75, "charge": -0.55, "hydrogen_bonds_accepted": 0, "angle_from_the_leaving_atom": 109}], "highest_filled_eV": -11.519, "lowest_empty_eV": 0.431}, "etchant_with_its_waters": {"molecules": "HF + H₃O⁺ + 3 H₂O", "highest_filled_eV": -12.274, "imaginary_modes_counted_as_real_per_cm": ["30i"]}}, "mechanism": "binding first: the metal takes a new group, beside its waters or in place of one, and the bond breaks afterwards", "lowest_path_found": [{"point": "the reactants' complex", "molecules": "HfSiH₇O₆F₃ + HF + H₃O⁺ + H₂O", "free_energy_at_25_C_kJ_per_mol": {"ωB97M-V": -66.5, "PBE0-D3(BJ)": -50.9, "r²SCAN-D4": -59.8, "LC-ωPBE-D3(BJ)": -57.5, "ωB97M-V in C-PCM": -98.4}, "energy_without_thermal_terms_by_ωB97M-V_kJ_per_mol": -139.5, "centre": "Hf6", "centre's_charge": 1.88, "centre's_neighbours": [{"atoms": "Hf6–O5", "group": "O(Si), which leaves", "length_ang": 1.999, "bond_order": 0.79, "charge": -0.93, "hydrogen_bonds_accepted": 0}, {"atoms": "Hf6–F7", "group": "F", "length_ang": 2.05, "bond_order": 0.54, "charge": -0.57, "hydrogen_bonds_accepted": 1, "angle_from_the_leaving_atom": 95}, {"atoms": "Hf6–F8", "group": "F", "length_ang": 1.973, "bond_order": 0.71, "charge": -0.56, "hydrogen_bonds_accepted": 0, "angle_from_the_leaving_atom": 97}, {"atoms": "Hf6–F9", "group": "F", "length_ang": 1.982, "bond_order": 0.69, "charge": -0.58, "hydrogen_bonds_accepted": 0, "angle_from_the_leaving_atom": 101}, {"atoms": "Hf6–O12", "group": "OH₂", "length_ang": 2.275, "bond_order": 0.35, "charge": -0.69, "hydrogen_bonds_accepted": 0, "angle_from_the_leaving_atom": 171}, {"atoms": "Hf6–O14", "group": "OH₂", "length_ang": 2.252, "bond_order": 0.36, "charge": -0.71, "hydrogen_bonds_accepted": 0, "angle_from_the_leaving_atom": 89}], "imaginary_modes_counted_as_real_per_cm": ["25i"]}, {"point": "saddle 1", "what": "Between the two ends of its descents, Hf6–F10 forms and H18 moves from F10 to O11.", "unstable_mode_per_cm": "87i", "that_mode_mostly_changes": ["Hf6–F10"], "free_energy_at_25_C_kJ_per_mol": {"ωB97M-V": -40.3, "PBE0-D3(BJ)": -3.4, "r²SCAN-D4": -27.0, "LC-ωPBE-D3(BJ)": -21.0, "ωB97M-V in C-PCM": -75.4}, "energy_without_thermal_terms_by_ωB97M-V_kJ_per_mol": -115.4, "centre": "Hf6", "centre's_charge": 1.87, "centre's_neighbours": [{"atoms": "Hf6–O5", "group": "OH(Si), which leaves", "length_ang": 2.33, "bond_order": 0.32, "charge": -0.82, "hydrogen_bonds_accepted": 0}, {"atoms": "Hf6–F7", "group": "F", "length_ang": 1.982, "bond_order": 0.68, "charge": -0.57, "hydrogen_bonds_accepted": 0, "angle_from_the_leaving_atom": 73}, {"atoms": "Hf6–F8", "group": "F", "length_ang": 1.964, "bond_order": 0.72, "charge": -0.55, "hydrogen_bonds_accepted": 0, "angle_from_the_leaving_atom": 79}, {"atoms": "Hf6–F9", "group": "F", "length_ang": 2.008, "bond_order": 0.61, "charge": -0.57, "hydrogen_bonds_accepted": 1, "angle_from_the_leaving_atom": 76}, {"atoms": "Hf6–F10", "group": "FH", "length_ang": 2.861, "bond_order": 0.1, "charge": -0.55, "hydrogen_bonds_accepted": 0, "angle_from_the_leaving_atom": 71}, {"atoms": "Hf6–O12", "group": "OH₂", "length_ang": 2.262, "bond_order": 0.36, "charge": -0.69, "hydrogen_bonds_accepted": 0, "angle_from_the_leaving_atom": 130}, {"atoms": "Hf6–O13", "group": "OH₂", "length_ang": 2.283, "bond_order": 0.35, "charge": -0.67, "hydrogen_bonds_accepted": 0, "angle_from_the_leaving_atom": 135}, {"atoms": "Hf6–O14", "group": "OH₂", "length_ang": 2.314, "bond_order": 0.33, "charge": -0.69, "hydrogen_bonds_accepted": 0, "angle_from_the_leaving_atom": 140}], "other_changing_bonds": [{"atoms": "F10–H18", "length_ang": 1.03, "bond_order": 0.53}, {"atoms": "O11–H18", "length_ang": 1.373, "bond_order": 0.28}]}, {"point": "intermediate 1", "what": "an intermediate with the bond whole, and a new group other than water on the metal", "molecules": "HfSiH₆O₅F₄ + H₃O⁺ + 2 H₂O", "free_energy_at_25_C_kJ_per_mol": {"ωB97M-V": -78.4, "PBE0-D3(BJ)": -60.6, "r²SCAN-D4": -72.6, "LC-ωPBE-D3(BJ)": -69.1, "ωB97M-V in C-PCM": -100.1}, "energy_without_thermal_terms_by_ωB97M-V_kJ_per_mol": -162.3, "centre": "Hf6", "centre's_charge": 1.93, "centre's_neighbours": [{"atoms": "Hf6–O5", "group": "OH(Si), which leaves", "length_ang": 2.318, "bond_order": 0.31, "charge": -0.85, "hydrogen_bonds_accepted": 0}, {"atoms": "Hf6–F7", "group": "F", "length_ang": 1.957, "bond_order": 0.75, "charge": -0.54, "hydrogen_bonds_accepted": 0, "angle_from_the_leaving_atom": 175}, {"atoms": "Hf6–F8", "group": "F", "length_ang": 1.964, "bond_order": 0.73, "charge": -0.56, "hydrogen_bonds_accepted": 0, "angle_from_the_leaving_atom": 86}, {"atoms": "Hf6–F9", "group": "F", "length_ang": 2.023, "bond_order": 0.59, "charge": -0.56, "hydrogen_bonds_accepted": 1, "angle_from_the_leaving_atom": 89}, {"atoms": "Hf6–F10", "group": "F", "length_ang": 2.008, "bond_order": 0.61, "charge": -0.57, "hydrogen_bonds_accepted": 1, "angle_from_the_leaving_atom": 82}, {"atoms": "Hf6–O14", "group": "OH₂", "length_ang": 2.242, "bond_order": 0.37, "charge": -0.71, "hydrogen_bonds_accepted": 0, "angle_from_the_leaving_atom": 84}]}, {"point": "saddle 2", "what": "Between the two ends of its descents, Hf6–O5 breaks.", "unstable_mode_per_cm": "86i", "that_mode_mostly_changes": ["O5–Hf6"], "free_energy_at_25_C_kJ_per_mol": {"ωB97M-V": -67.6, "PBE0-D3(BJ)": -41.2, "r²SCAN-D4": -58.2, "LC-ωPBE-D3(BJ)": -53.7, "ωB97M-V in C-PCM": -99.5}, "energy_without_thermal_terms_by_ωB97M-V_kJ_per_mol": -144.3, "centre": "Hf6", "centre's_charge": 1.9, "centre's_neighbours": [{"atoms": "Hf6–O5", "group": "OH(Si), which leaves", "length_ang": 2.817, "bond_order": 0.13, "charge": -0.87, "hydrogen_bonds_accepted": 0}, {"atoms": "Hf6–F7", "group": "F", "length_ang": 2.005, "bond_order": 0.63, "charge": -0.55, "hydrogen_bonds_accepted": 1, "angle_from_the_leaving_atom": 68}, {"atoms": "Hf6–F8", "group": "F", "length_ang": 1.973, "bond_order": 0.71, "charge": -0.56, "hydrogen_bonds_accepted": 0, "angle_from_the_leaving_atom": 151}, {"atoms": "Hf6–F9", "group": "F", "length_ang": 2.033, "bond_order": 0.56, "charge": -0.56, "hydrogen_bonds_accepted": 1, "angle_from_the_leaving_atom": 84}, {"atoms": "Hf6–F10", "group": "F", "length_ang": 1.975, "bond_order": 0.69, "charge": -0.58, "hydrogen_bonds_accepted": 0, "angle_from_the_leaving_atom": 78}, {"atoms": "Hf6–O12", "group": "OH₂", "length_ang": 2.277, "bond_order": 0.34, "charge": -0.7, "hydrogen_bonds_accepted": 0, "angle_from_the_leaving_atom": 66}, {"atoms": "Hf6–O14", "group": "OH₂", "length_ang": 2.273, "bond_order": 0.36, "charge": -0.68, "hydrogen_bonds_accepted": 0, "angle_from_the_leaving_atom": 136}]}, {"point": "the products' complex", "molecules": "HfH₄O₂F₄ + SiH₄O₄ + H₃O⁺ + H₂O", "free_energy_at_25_C_kJ_per_mol": {"ωB97M-V": -86.9, "PBE0-D3(BJ)": -68.8, "r²SCAN-D4": -79.1, "LC-ωPBE-D3(BJ)": -79.1, "ωB97M-V in C-PCM": -115.8}, "energy_without_thermal_terms_by_ωB97M-V_kJ_per_mol": -164.8, "centre": "Hf6", "centre's_charge": 1.91, "centre's_neighbours": [{"atoms": "Hf6–O5", "group": "OH(Si), which leaves", "length_ang": 5.284, "bond_order": 0, "charge": -0.87, "hydrogen_bonds_accepted": 1}, {"atoms": "Hf6–F7", "group": "F", "length_ang": 1.975, "bond_order": 0.71, "charge": -0.57, "hydrogen_bonds_accepted": 0}, {"atoms": "Hf6–F8", "group": "F", "length_ang": 1.982, "bond_order": 0.68, "charge": -0.58, "hydrogen_bonds_accepted": 0}, {"atoms": "Hf6–F9", "group": "F", "length_ang": 1.971, "bond_order": 0.72, "charge": -0.56, "hydrogen_bonds_accepted": 0}, {"atoms": "Hf6–F10", "group": "F", "length_ang": 2.05, "bond_order": 0.54, "charge": -0.57, "hydrogen_bonds_accepted": 1}, {"atoms": "Hf6–O12", "group": "OH₂", "length_ang": 2.235, "bond_order": 0.38, "charge": -0.71, "hydrogen_bonds_accepted": 0}, {"atoms": "Hf6–O14", "group": "OH₂", "length_ang": 2.226, "bond_order": 0.39, "charge": -0.7, "hydrogen_bonds_accepted": 0}]}], "barrier": {"at_25_C_kJ_per_mol": {"ωB97M-V": 26.1, "PBE0-D3(BJ)": 47.5, "r²SCAN-D4": 32.7, "LC-ωPBE-D3(BJ)": 36.5, "ωB97M-V in C-PCM": 23.0}, "range_over_the_methods_kJ_per_mol": 24.5, "that_range_as_percent_of_ωB97M-V's_barrier": 94, "by_ωB97M-V_it_runs": "from the reactants' complex to saddle 1", "its_parts_by_ωB97M-V_kJ_per_mol": {"energy_in_a_vacuum": 17.6, "the_continuum": 6.6, "zero_point_energy": 0.0, "thermal_enthalpy": -0.3, "minus_T_times_entropy": 2.2}, "the_same_rise_by_the_structures'_B3LYP-D4_kJ_per_mol": 66.7, "the_same_rise_in_repeats_kJ_per_mol": {"ωB97M-V/def2-QZVPPD": 25.3, "ωB97M-V by Psi4": 25.9}}, "rates": [{"celsius": 25, "barrier_by_ωB97M-V_kJ_per_mol": 26.1, "log10_of_the_rate_per_second_with_1_mol_per_L_of_etchant_with_its_parts_together": {"ωB97M-V": 8.2, "PBE0-D3(BJ)": 4.5, "r²SCAN-D4": 7.1, "LC-ωPBE-D3(BJ)": 6.4, "ωB97M-V in C-PCM": 8.8}}, {"celsius": 80, "barrier_by_ωB97M-V_kJ_per_mol": 26.3, "log10_of_the_rate_per_second_with_1_mol_per_L_of_etchant_with_its_parts_together": {"ωB97M-V": 9.0, "PBE0-D3(BJ)": 5.8, "r²SCAN-D4": 8.0, "LC-ωPBE-D3(BJ)": 7.5, "ωB97M-V in C-PCM": 9.4}}], "another_path": {"mechanism": "binding first: the metal takes a new group, beside its waters or in place of one, and the bond breaks afterwards", "points": ["the reactants' complex", {"point": "saddle 3", "what": "Between the two ends of its descents, Hf6–F10 forms.", "unstable_mode_per_cm": "49i", "that_mode_mostly_changes": ["Hf6–F10"], "free_energy_at_25_C_kJ_per_mol": {"ωB97M-V": -35.9, "PBE0-D3(BJ)": 3.7, "r²SCAN-D4": -21.5, "LC-ωPBE-D3(BJ)": -14.3, "ωB97M-V in C-PCM": -73.9}, "energy_without_thermal_terms_by_ωB97M-V_kJ_per_mol": -118.8, "centre": "Hf6", "centre's_charge": 1.86, "centre's_neighbours": [{"atoms": "Hf6–O5", "group": "OH(Si), which leaves", "length_ang": 2.322, "bond_order": 0.31, "charge": -0.83, "hydrogen_bonds_accepted": 0}, {"atoms": "Hf6–F7", "group": "F", "length_ang": 1.989, "bond_order": 0.67, "charge": -0.58, "hydrogen_bonds_accepted": 0, "angle_from_the_leaving_atom": 91}, {"atoms": "Hf6–F8", "group": "F", "length_ang": 1.971, "bond_order": 0.71, "charge": -0.56, "hydrogen_bonds_accepted": 0, "angle_from_the_leaving_atom": 149}, {"atoms": "Hf6–F9", "group": "F", "length_ang": 1.992, "bond_order": 0.64, "charge": -0.58, "hydrogen_bonds_accepted": 0, "angle_from_the_leaving_atom": 79}, {"atoms": "Hf6–F10", "group": "FH", "length_ang": 2.617, "bond_order": 0.15, "charge": -0.5, "hydrogen_bonds_accepted": 0, "angle_from_the_leaving_atom": 71}, {"atoms": "Hf6–O11", "group": "OH₂", "length_ang": 2.312, "bond_order": 0.33, "charge": -0.68, "hydrogen_bonds_accepted": 0, "angle_from_the_leaving_atom": 76}, {"atoms": "Hf6–O12", "group": "OH₂", "length_ang": 2.293, "bond_order": 0.35, "charge": -0.68, "hydrogen_bonds_accepted": 0, "angle_from_the_leaving_atom": 136}, {"atoms": "Hf6–O14", "group": "OH₂", "length_ang": 2.32, "bond_order": 0.32, "charge": -0.7, "hydrogen_bonds_accepted": 0, "angle_from_the_leaving_atom": 76}]}, {"point": "intermediate 2", "what": "an intermediate with the bond whole, and a new group other than water on the metal", "molecules": "HfSiH₉O₆F₄⁺ + 2 H₂O", "free_energy_at_25_C_kJ_per_mol": {"ωB97M-V": -53.0, "PBE0-D3(BJ)": -25.6, "r²SCAN-D4": -48.1, "LC-ωPBE-D3(BJ)": -38.7, "ωB97M-V in C-PCM": -91.1}, "energy_without_thermal_terms_by_ωB97M-V_kJ_per_mol": -120.5, "centre": "Hf6", "centre's_charge": 1.9, "centre's_neighbours": [{"atoms": "Hf6–O5", "group": "OH(Si), which leaves", "length_ang": 2.291, "bond_order": 0.34, "charge": -0.87, "hydrogen_bonds_accepted": 0}, {"atoms": "Hf6–F7", "group": "F", "length_ang": 1.972, "bond_order": 0.69, "charge": -0.57, "hydrogen_bonds_accepted": 0, "angle_from_the_leaving_atom": 82}, {"atoms": "Hf6–F8", "group": "F", "length_ang": 1.999, "bond_order": 0.64, "charge": -0.57, "hydrogen_bonds_accepted": 0, "angle_from_the_leaving_atom": 76}, {"atoms": "Hf6–F9", "group": "F", "length_ang": 1.97, "bond_order": 0.71, "charge": -0.56, "hydrogen_bonds_accepted": 0, "angle_from_the_leaving_atom": 153}, {"atoms": "Hf6–F10", "group": "FH", "length_ang": 2.291, "bond_order": 0.28, "charge": -0.48, "hydrogen_bonds_accepted": 0, "angle_from_the_leaving_atom": 76}, {"atoms": "Hf6–O12", "group": "OH₂", "length_ang": 2.224, "bond_order": 0.4, "charge": -0.69, "hydrogen_bonds_accepted": 0, "angle_from_the_leaving_atom": 83}, {"atoms": "Hf6–O14", "group": "OH₂", "length_ang": 2.269, "bond_order": 0.37, "charge": -0.67, "hydrogen_bonds_accepted": 0, "angle_from_the_leaving_atom": 124}], "imaginary_modes_counted_as_real_per_cm": ["14i"]}, {"point": "saddle 4", "what": "Between the two ends of its descents, H18 moves from F10 to O11.", "unstable_mode_per_cm": "108i", "that_mode_mostly_changes": ["F10–H18", "O11–H18"], "free_energy_at_25_C_kJ_per_mol": {"ωB97M-V": -46.4, "PBE0-D3(BJ)": -5.2, "r²SCAN-D4": -34.9, "LC-ωPBE-D3(BJ)": -25.0, "ωB97M-V in C-PCM": -82.7}, "energy_without_thermal_terms_by_ωB97M-V_kJ_per_mol": -118.4, "centre": "Hf6", "centre's_charge": 1.85, "centre's_neighbours": [{"atoms": "Hf6–O5", "group": "OH(Si), which leaves", "length_ang": 2.406, "bond_order": 0.26, "charge": -0.84, "hydrogen_bonds_accepted": 0}, {"atoms": "Hf6–F7", "group": "F", "length_ang": 2.006, "bond_order": 0.64, "charge": -0.59, "hydrogen_bonds_accepted": 0, "angle_from_the_leaving_atom": 113}, {"atoms": "Hf6–F8", "group": "F", "length_ang": 1.984, "bond_order": 0.69, "charge": -0.57, "hydrogen_bonds_accepted": 0, "angle_from_the_leaving_atom": 141}, {"atoms": "Hf6–F9", "group": "F", "length_ang": 2.024, "bond_order": 0.59, "charge": -0.59, "hydrogen_bonds_accepted": 0, "angle_from_the_leaving_atom": 81}, {"atoms": "Hf6–F10", "group": "F", "length_ang": 2.232, "bond_order": 0.33, "charge": -0.52, "hydrogen_bonds_accepted": 1, "angle_from_the_leaving_atom": 70}, {"atoms": "Hf6–O12", "group": "OH₂", "length_ang": 2.332, "bond_order": 0.33, "charge": -0.68, "hydrogen_bonds_accepted": 0, "angle_from_the_leaving_atom": 138}, {"atoms": "Hf6–O13", "group": "OH₂", "length_ang": 2.293, "bond_order": 0.34, "charge": -0.68, "hydrogen_bonds_accepted": 0, "angle_from_the_leaving_atom": 70}, {"atoms": "Hf6–O14", "group": "OH₂", "length_ang": 2.342, "bond_order": 0.31, "charge": -0.7, "hydrogen_bonds_accepted": 0, "angle_from_the_leaving_atom": 70}], "other_changing_bonds": [{"atoms": "F10–H18", "length_ang": 1.16, "bond_order": 0.38}, {"atoms": "O11–H18", "length_ang": 1.19, "bond_order": 0.43}], "other_imaginary_modes_counted_as_real_per_cm": ["16i"]}, "intermediate 1", "saddle 2", "the products' complex"], "barrier_at_25_C_kJ_per_mol": {"ωB97M-V": 30.6, "PBE0-D3(BJ)": 54.6, "r²SCAN-D4": 38.2, "LC-ωPBE-D3(BJ)": 43.2, "ωB97M-V in C-PCM": 24.5}}, "a_third_path": {"mechanism": "binding first: the metal takes a new group, beside its waters or in place of one, and the bond breaks afterwards", "points": ["the reactants' complex", {"point": "saddle 5", "what": "Between the two ends of its descents, Hf6–F10 forms.", "unstable_mode_per_cm": "76i", "that_mode_mostly_changes": ["Hf6–F10"], "free_energy_at_25_C_kJ_per_mol": {"ωB97M-V": -32.6, "PBE0-D3(BJ)": -10.0, "r²SCAN-D4": -26.4, "LC-ωPBE-D3(BJ)": -18.7, "ωB97M-V in C-PCM": -66.2}, "energy_without_thermal_terms_by_ωB97M-V_kJ_per_mol": -112.3, "centre": "Hf6", "centre's_charge": 1.87, "centre's_neighbours": [{"atoms": "Hf6–O5", "group": "O(Si), which leaves", "length_ang": 2.028, "bond_order": 0.7, "charge": -0.98, "hydrogen_bonds_accepted": 0}, {"atoms": "Hf6–F7", "group": "F", "length_ang": 1.982, "bond_order": 0.68, "charge": -0.58, "hydrogen_bonds_accepted": 0, "angle_from_the_leaving_atom": 151}, {"atoms": "Hf6–F8", "group": "F", "length_ang": 1.979, "bond_order": 0.7, "charge": -0.57, "hydrogen_bonds_accepted": 0, "angle_from_the_leaving_atom": 102}, {"atoms": "Hf6–F9", "group": "F", "length_ang": 2.037, "bond_order": 0.58, "charge": -0.54, "hydrogen_bonds_accepted": 1, "angle_from_the_leaving_atom": 98}, {"atoms": "Hf6–F10", "group": "FH", "length_ang": 2.718, "bond_order": 0.12, "charge": -0.51, "hydrogen_bonds_accepted": 0, "angle_from_the_leaving_atom": 76}, {"atoms": "Hf6–O12", "group": "OH₂", "length_ang": 2.299, "bond_order": 0.34, "charge": -0.7, "hydrogen_bonds_accepted": 0, "angle_from_the_leaving_atom": 86}, {"atoms": "Hf6–O14", "group": "OH₂", "length_ang": 2.296, "bond_order": 0.34, "charge": -0.69, "hydrogen_bonds_accepted": 0, "angle_from_the_leaving_atom": 87}]}, {"point": "intermediate 3", "what": "an intermediate with the bond whole, and a new group other than water on the metal", "molecules": "HfSiH₈O₆F₄ + H₃O⁺ + H₂O", "free_energy_at_25_C_kJ_per_mol": {"ωB97M-V": -47.0, "PBE0-D3(BJ)": -19.9, "r²SCAN-D4": -44.0, "LC-ωPBE-D3(BJ)": -33.1, "ωB97M-V in C-PCM": -79.9}, "energy_without_thermal_terms_by_ωB97M-V_kJ_per_mol": -117.5, "centre": "Hf6", "centre's_charge": 1.87, "centre's_neighbours": [{"atoms": "Hf6–O5", "group": "O(Si), which leaves", "length_ang": 2.167, "bond_order": 0.48, "charge": -0.97, "hydrogen_bonds_accepted": 1}, {"atoms": "Hf6–F7", "group": "F", "length_ang": 1.989, "bond_order": 0.66, "charge": -0.59, "hydrogen_bonds_accepted": 0, "angle_from_the_leaving_atom": 87}, {"atoms": "Hf6–F8", "group": "F", "length_ang": 2.02, "bond_order": 0.6, "charge": -0.59, "hydrogen_bonds_accepted": 0, "angle_from_the_leaving_atom": 80}, {"atoms": "Hf6–F9", "group": "F", "length_ang": 1.982, "bond_order": 0.69, "charge": -0.57, "hydrogen_bonds_accepted": 0, "angle_from_the_leaving_atom": 158}, {"atoms": "Hf6–F10", "group": "FH", "length_ang": 2.287, "bond_order": 0.29, "charge": -0.5, "hydrogen_bonds_accepted": 0, "angle_from_the_leaving_atom": 79}, {"atoms": "Hf6–O12", "group": "OH₂", "length_ang": 2.26, "bond_order": 0.37, "charge": -0.69, "hydrogen_bonds_accepted": 0, "angle_from_the_leaving_atom": 86}, {"atoms": "Hf6–O14", "group": "OH₂", "length_ang": 2.273, "bond_order": 0.37, "charge": -0.67, "hydrogen_bonds_accepted": 0, "angle_from_the_leaving_atom": 115}]}, {"point": "saddle 6", "what": "Between the two ends of its descents, H19 moves from O13 to O5.", "unstable_mode_per_cm": "477i", "that_mode_mostly_changes": ["O13–H19", "O5–H19"], "free_energy_at_25_C_kJ_per_mol": {"ωB97M-V": -52.4, "PBE0-D3(BJ)": -27.3, "r²SCAN-D4": -51.3, "LC-ωPBE-D3(BJ)": -40.0, "ωB97M-V in C-PCM": -89.4}, "energy_without_thermal_terms_by_ωB97M-V_kJ_per_mol": -116.1, "note": "By ωB97M-V, with the thermal terms, it lies under a neighbouring minimum, and so is no barrier from that side.", "centre": "Hf6", "centre's_charge": 1.89, "centre's_neighbours": [{"atoms": "Hf6–O5", "group": "OH(Si), which leaves", "length_ang": 2.227, "bond_order": 0.4, "charge": -0.92, "hydrogen_bonds_accepted": 0}, {"atoms": "Hf6–F7", "group": "F", "length_ang": 1.981, "bond_order": 0.67, "charge": -0.58, "hydrogen_bonds_accepted": 0, "angle_from_the_leaving_atom": 85}, {"atoms": "Hf6–F8", "group": "F", "length_ang": 2.011, "bond_order": 0.61, "charge": -0.58, "hydrogen_bonds_accepted": 0, "angle_from_the_leaving_atom": 78}, {"atoms": "Hf6–F9", "group": "F", "length_ang": 1.972, "bond_order": 0.71, "charge": -0.56, "hydrogen_bonds_accepted": 0, "angle_from_the_leaving_atom": 156}, {"atoms": "Hf6–F10", "group": "FH", "length_ang": 2.292, "bond_order": 0.28, "charge": -0.49, "hydrogen_bonds_accepted": 0, "angle_from_the_leaving_atom": 78}, {"atoms": "Hf6–O12", "group": "OH₂", "length_ang": 2.244, "bond_order": 0.39, "charge": -0.69, "hydrogen_bonds_accepted": 0, "angle_from_the_leaving_atom": 84}, {"atoms": "Hf6–O14", "group": "OH₂", "length_ang": 2.276, "bond_order": 0.36, "charge": -0.68, "hydrogen_bonds_accepted": 0, "angle_from_the_leaving_atom": 121}], "other_changing_bonds": [{"atoms": "O5–H19", "length_ang": 1.197, "bond_order": 0.41}, {"atoms": "O13–H19", "length_ang": 1.218, "bond_order": 0.41}]}, "intermediate 2", "saddle 4", "intermediate 1", "saddle 2", "the products' complex"], "barrier_at_25_C_kJ_per_mol": {"ωB97M-V": 33.9, "PBE0-D3(BJ)": 45.7, "r²SCAN-D4": 33.4, "LC-ωPBE-D3(BJ)": 38.7, "ωB97M-V in C-PCM": 32.2}}, "other_minima": [{"point": "intermediate 4", "what": "an intermediate with the bond whole, and a new group other than water on the metal", "molecules": "HfSiH₅O₅F₄⁻ + 2 H₃O⁺ + H₂O", "free_energy_at_25_C_kJ_per_mol": {"ωB97M-V": -82.6, "PBE0-D3(BJ)": -65.6, "r²SCAN-D4": -79.6, "LC-ωPBE-D3(BJ)": -73.5, "ωB97M-V in C-PCM": -111.0}, "energy_without_thermal_terms_by_ωB97M-V_kJ_per_mol": -158.1, "centre": "Hf6", "centre's_charge": 1.87, "centre's_neighbours": [{"atoms": "Hf6–O5", "group": "O(Si), which leaves", "length_ang": 2.01, "bond_order": 0.76, "charge": -0.94, "hydrogen_bonds_accepted": 0}, {"atoms": "Hf6–F7", "group": "F", "length_ang": 2.018, "bond_order": 0.61, "charge": -0.57, "hydrogen_bonds_accepted": 1, "angle_from_the_leaving_atom": 95}, {"atoms": "Hf6–F8", "group": "F", "length_ang": 1.987, "bond_order": 0.68, "charge": -0.58, "hydrogen_bonds_accepted": 0, "angle_from_the_leaving_atom": 101}, {"atoms": "Hf6–F9", "group": "F", "length_ang": 2.065, "bond_order": 0.52, "charge": -0.56, "hydrogen_bonds_accepted": 1, "angle_from_the_leaving_atom": 92}, {"atoms": "Hf6–F10", "group": "F", "length_ang": 2.049, "bond_order": 0.54, "charge": -0.58, "hydrogen_bonds_accepted": 1, "angle_from_the_leaving_atom": 95}, {"atoms": "Hf6–O14", "group": "OH₂", "length_ang": 2.286, "bond_order": 0.34, "charge": -0.69, "hydrogen_bonds_accepted": 0, "angle_from_the_leaving_atom": 175}]}], "ways_into_side_wells": [{"from": "intermediate 1", "to": "intermediate 4", "point": "saddle 7", "what": "Between the two ends of its descents, H22 moves from O5 to O13.", "unstable_mode_per_cm": "615i", "that_mode_mostly_changes": ["O5–H22", "O13–H22"], "free_energy_at_25_C_kJ_per_mol": {"ωB97M-V": -76.1, "PBE0-D3(BJ)": -60.8, "r²SCAN-D4": -76.5, "LC-ωPBE-D3(BJ)": -68.4, "ωB97M-V in C-PCM": -101.1}, "energy_without_thermal_terms_by_ωB97M-V_kJ_per_mol": -146.4, "centre": "Hf6", "centre's_charge": 1.91, "centre's_neighbours": [{"atoms": "Hf6–O5", "group": "OH(Si), which leaves", "length_ang": 2.237, "bond_order": 0.4, "charge": -0.93, "hydrogen_bonds_accepted": 0}, {"atoms": "Hf6–F7", "group": "F", "length_ang": 1.966, "bond_order": 0.74, "charge": -0.55, "hydrogen_bonds_accepted": 0, "angle_from_the_leaving_atom": 165}, {"atoms": "Hf6–F8", "group": "F", "length_ang": 1.993, "bond_order": 0.67, "charge": -0.55, "hydrogen_bonds_accepted": 1, "angle_from_the_leaving_atom": 97}, {"atoms": "Hf6–F9", "group": "F", "length_ang": 2.052, "bond_order": 0.53, "charge": -0.58, "hydrogen_bonds_accepted": 1, "angle_from_the_leaving_atom": 85}, {"atoms": "Hf6–F10", "group": "F", "length_ang": 1.982, "bond_order": 0.68, "charge": -0.58, "hydrogen_bonds_accepted": 0, "angle_from_the_leaving_atom": 87}, {"atoms": "Hf6–O14", "group": "OH₂", "length_ang": 2.249, "bond_order": 0.37, "charge": -0.7, "hydrogen_bonds_accepted": 0, "angle_from_the_leaving_atom": 81}], "other_changing_bonds": [{"atoms": "O5–H22", "length_ang": 1.207, "bond_order": 0.41}, {"atoms": "O13–H22", "length_ang": 1.219, "bond_order": 0.41}]}], "net_reaction": {"about": "That bond's reaction with the neutral reagent, between separate molecules in the continuum with no explicit water, each at 1 mol/L but for water, which is pure. Against eight measured equilibria, ωB97M-V's net reactions are 28 kJ/mol (109%) too favourable for the four in which HF replaces a borate's OH, and 6 (47%) off on average for the rest. Against the NBS tables (Wagman et al., J. Phys. Chem. Ref. Data 11, Suppl. 2, 1982), ωB97M-V in SMD hydrates a lone HF 14 kJ/mol (43%) too weakly, and a water 4 kJ/mol (16%) too strongly, which by itself makes the side with HF too high.", "smiles": "F + O[Si](O)(O)[O][Hf]([F])([F])[F] >> O[Si](O)(O)O + [F][Hf]([F])([F])[F]", "free_energy_at_25_C_kJ_per_mol": {"ωB97M-V": -36.7, "PBE0-D3(BJ)": -35.3, "r²SCAN-D4": -41.2, "LC-ωPBE-D3(BJ)": -37.6, "CCSD(T)": -33.5, "ωB97M-V in C-PCM": -28.5}, "energy_without_thermal_terms_by_ωB97M-V_kJ_per_mol": -25.7}, "other_saddles_or_held_points": {"about": "These are the structures' own B3LYP-D4 energies, with no thermal terms, above the reactants' complex. None is on the paths above.", "list": [{"between": ["the reactants' complex", "intermediate 4"], "is_a_saddle": true, "energy_kJ_per_mol": 37.2, "changing_bonds_ang": ["Hf–F 3.29", "F–H 1.08", "O–H 1.28"]}, {"between": ["the products' complex", "intermediate 2"], "is_a_saddle": true, "energy_kJ_per_mol": 63.6, "changing_bonds_ang": ["O–Hf 2.41", "Hf–F 2.24", "F–H 1.16", "O–H 1.19"]}]}, "starts_in_the_search": 10718, "doubts": ["Some of these results are doubtful; see the notes after them."], "series": ["MF₃–OSi(OH)₃, in which what changes is the element M", "HfF₃–OSi(OH)₃ with each etchant"], "structures_ang": {"the separate cluster": ["O -1.074 1.749 0.875", "Si 0.309 0.904 0.646", "O 1.384 1.910 -0.067", "O 1.001 0.408 2.047", "O -0.088 -0.357 -0.285", "Hf -0.691 -1.782 -1.468", "F -2.541 -2.209 -1.040", "F -0.577 -1.147 -3.302", "F 0.456 -3.336 -1.223", "H -1.050 2.538 1.436", "H 2.301 1.616 -0.176", "H 0.572 -0.295 2.557"], "the reactants' complex": ["O 1.533 1.495 1.580", "Si 2.135 0.675 0.265", "O 2.441 -0.898 0.641", "O 3.562 1.315 -0.195", "O 0.963 0.690 -0.819", "Hf -0.751 0.737 -1.847", "F -1.916 1.279 -0.249", "F -0.610 2.598 -2.486", "F -0.190 -0.060 -3.573", "F -1.040 -1.307 2.787", "O -0.979 1.195 2.111", "O -2.823 0.554 -2.768", "O 0.185 -2.325 0.968", "O -1.182 -1.363 -1.157", "H 2.105 1.675 2.344", "H 3.208 -1.126 1.191", "H 3.641 2.273 -0.328", "H -0.514 -1.770 2.043", "H -1.059 0.243 2.420", "H 0.016 1.365 1.960", "H -1.417 1.249 1.200", "H -2.985 0.068 -3.593", "H -3.633 0.485 -2.235", "H 1.089 -1.917 0.889", "H 0.307 -3.285 1.045", "H -1.404 -2.066 -1.788", "H -0.680 -1.777 -0.406"], "saddle 1": ["O 3.177 -0.201 1.187", "Si 2.128 -1.369 0.719", "O 2.437 -2.793 1.426", "O 2.076 -1.666 -0.870", "O 0.642 -0.722 1.124", "Hf -1.293 -0.192 -0.062", "F -1.609 0.369 1.813", "F -1.344 -2.155 -0.120", "F 0.190 0.197 -1.357", "F 0.092 2.216 0.622", "O 2.474 2.318 0.319", "O -2.192 1.821 -0.566", "O -3.518 -0.599 0.243", "O -2.188 -0.431 -2.182", "H 4.128 -0.388 1.244", "H 2.731 -2.839 2.349", "H 1.533 -1.042 -1.394", "H 1.109 2.258 0.463", "H -2.514 1.962 -1.473", "H -4.005 -1.233 -0.309", "H 2.712 2.388 -0.620", "H 2.844 1.455 0.624", "H 0.500 -0.434 2.044", "H -4.113 0.156 0.390", "H -1.562 2.540 -0.366", "H -2.910 -1.055 -2.364", "H -1.527 -0.561 -2.883"], "intermediate 1": ["O 2.785 1.229 -0.519", "Si 1.255 1.277 -1.042", "O 0.895 0.159 -2.180", "O 0.872 2.720 -1.681", "O 0.273 0.885 0.252", "Hf 0.554 -0.141 2.312", "F 0.945 -1.061 3.994", "F 0.055 1.587 3.101", "F -1.347 -0.820 2.177", "F 2.482 0.297 1.957", "O -0.335 -2.087 -1.261", "O -2.259 1.359 -0.443", "O -2.445 -1.220 -0.115", "O 0.965 -1.966 1.075", "H 2.938 0.883 0.388", "H 1.212 0.254 -3.091", "H 1.149 3.534 -1.231", "H -0.345 -2.870 -1.833", "H -2.805 1.883 0.166", "H -2.118 -1.188 0.832", "H 0.103 -1.356 -1.763", "H -0.694 1.091 0.077", "H -1.657 -1.610 -0.652", "H -2.507 -0.243 -0.369", "H -2.355 1.778 -1.316", "H 1.881 -2.268 0.960", "H 0.500 -2.107 0.203"], "saddle 2": ["O -0.054 2.601 2.282", "Si -0.096 2.545 0.662", "O -0.824 3.867 0.057", "O 1.393 2.493 -0.047", "O -0.802 1.117 0.261", "Hf -0.631 -1.452 1.404", "F -0.199 -0.008 2.727", "F -0.474 -2.628 2.980", "F 1.292 -1.370 0.749", "F -2.578 -1.124 1.445", "O 0.630 -0.467 -2.788", "O -1.004 -1.451 -0.842", "O 2.302 0.234 -0.951", "O -0.795 -3.594 0.662", "H -0.067 1.713 2.704", "H -1.659 4.174 0.443", "H 1.999 3.250 0.004", "H 0.221 0.255 -3.294", "H -1.038 0.948 -0.664", "H 1.713 0.014 -1.754", "H 0.955 -1.101 -3.449", "H -0.403 -1.124 -1.559", "H -1.910 -1.430 -1.188", "H 2.007 -0.417 -0.241", "H 2.019 1.151 -0.622", "H -1.076 -3.840 -0.233", "H -0.922 -4.357 1.249"], "the products' complex": ["O 0.249 0.337 -2.393", "Si -1.239 0.814 -1.912", "O -1.717 -0.484 -1.038", "O -2.272 1.221 -3.093", "O -1.040 2.161 -0.994", "Hf 1.957 -1.768 0.878", "F 3.890 -2.064 0.601", "F 1.511 -3.696 0.756", "F 2.020 -1.629 2.842", "F 2.210 0.241 0.559", "O -0.898 0.696 2.841", "O -0.218 -1.313 1.113", "O 0.507 2.036 1.128", "O 1.492 -1.746 -1.299", "H 0.846 0.956 -2.841", "H -2.651 -0.585 -0.796", "H -2.575 0.562 -3.737", "H -1.842 0.922 2.898", "H -0.496 -0.670 1.811", "H -0.063 1.593 1.848", "H -1.739 2.833 -0.933", "H -0.572 0.687 3.756", "H 1.219 1.361 0.883", "H -0.084 2.150 0.317", "H -0.754 -1.093 0.312", "H 1.205 -2.548 -1.763", "H 1.053 -0.970 -1.743"], "saddle 3": ["O 0.234 -3.655 0.028", "Si -0.403 -2.197 0.349", "O -0.596 -2.026 1.937", "O -1.760 -2.011 -0.540", "O 0.595 -1.019 -0.314", "Hf 0.343 1.202 -0.943", "F 2.312 1.472 -0.863", "F -0.197 2.517 -2.309", "F -1.139 1.011 0.376", "F 1.257 1.108 1.507", "O 1.246 0.175 -2.807", "O 0.384 3.233 0.119", "O -0.343 0.375 3.210", "O -1.303 0.096 -2.148", "H 0.861 -4.056 0.650", "H -0.590 -1.153 2.395", "H -2.616 -2.346 -0.231", "H 0.602 0.838 2.214", "H 1.484 -1.330 -0.561", "H 2.148 -0.178 -2.734", "H 0.707 -0.508 -3.240", "H 0.827 3.231 0.985", "H 0.773 3.969 -0.384", "H -1.122 0.952 3.279", "H 0.031 0.315 4.106", "H -1.689 -0.677 -1.671", "H -2.047 0.663 -2.409"], "intermediate 2": ["O -2.394 -1.582 0.267", "Si -0.864 -2.174 0.601", "O -0.720 -2.662 2.135", "O -0.498 -3.470 -0.290", "O 0.039 -0.853 0.220", "Hf -0.181 1.290 1.001", "F 1.746 1.328 0.584", "F -0.978 0.174 2.454", "F -1.099 3.027 1.134", "F -2.270 0.779 0.213", "O 1.805 1.168 -2.821", "O -0.193 1.773 -1.171", "O 1.897 -1.183 -1.428", "O 0.822 2.050 2.888", "H -3.205 -2.033 0.558", "H -0.794 -1.964 2.809", "H -0.602 -3.461 -1.254", "H -2.455 -0.260 0.214", "H 0.816 -0.985 -0.482", "H 2.582 1.747 -2.761", "H 1.575 1.139 -3.765", "H 0.552 1.567 -1.803", "H -1.013 1.841 -1.684", "H 1.730 -1.939 -2.013", "H 1.930 -0.388 -2.015", "H 1.515 2.725 2.785", "H 0.257 2.345 3.623"], "saddle 4": ["O 1.935 -2.296 2.403", "Si 1.678 -1.399 1.076", "O 1.506 -2.275 -0.292", "O 2.904 -0.345 1.060", "O 0.187 -0.653 1.158", "Hf -1.307 0.495 -0.338", "F -2.626 1.667 0.617", "F -2.684 0.124 -1.718", "F 0.373 0.523 -1.466", "F -0.042 1.970 0.758", "O 2.078 2.121 -0.227", "O -1.358 2.472 -1.574", "O -2.513 -0.844 1.080", "O -1.056 -1.739 -0.998", "H 1.438 -3.118 2.537", "H -0.137 -2.092 -0.961", "H 2.816 0.514 0.605", "H 1.022 2.123 0.322", "H -2.226 2.907 -1.597", "H -2.555 -1.792 0.871", "H 2.463 3.010 -0.330", "H 1.869 1.767 -1.118", "H -0.155 -0.508 2.058", "H -3.418 -0.550 1.278", "H -1.078 2.386 -2.501", "H 2.269 -2.580 -0.805", "H -1.382 -1.890 -1.900"], "saddle 5": ["O -3.011 1.093 -1.206", "Si -1.552 1.044 -0.485", "O -1.678 1.540 1.104", "O -0.582 2.051 -1.344", "O -0.844 -0.380 -0.376", "Hf 0.139 -1.841 0.631", "F 0.883 -2.600 2.304", "F -0.559 -3.472 -0.246", "F 1.638 -2.143 -0.714", "F -0.606 -0.078 2.561", "O 2.680 -0.469 -2.277", "O 1.703 -0.228 1.122", "O 2.045 1.548 -0.953", "O -1.848 -2.263 1.702", "H -3.769 0.660 -0.784", "H -2.085 2.380 1.372", "H -0.904 2.915 -1.644", "H 2.270 -1.199 -1.703", "H 1.567 0.245 1.959", "H 2.640 2.315 -0.946", "H 2.433 0.440 -1.805", "H 2.252 -0.496 -3.154", "H -1.068 0.665 2.068", "H 1.133 1.875 -1.161", "H 1.878 0.465 0.438", "H -2.629 -2.443 1.154", "H -2.126 -1.627 2.383"], "intermediate 3": ["O -2.410 -1.482 0.140", "Si -0.865 -2.032 0.573", "O -0.888 -2.512 2.128", "O -0.437 -3.291 -0.356", "O 0.044 -0.749 0.225", "Hf -0.186 1.290 0.921", "F 1.706 1.585 0.385", "F -1.094 0.313 2.438", "F -1.039 3.058 1.193", "F -2.290 0.860 0.136", "O 1.760 1.088 -2.846", "O -0.317 1.861 -1.261", "O 1.956 -1.009 -1.364", "O 0.966 1.789 2.816", "H -3.221 -1.924 0.445", "H -1.037 -1.791 2.766", "H -0.615 -4.201 -0.074", "H -2.472 -0.217 0.116", "H 1.139 -0.922 -0.694", "H 2.539 1.670 -2.824", "H 1.565 0.941 -3.787", "H 0.426 1.625 -1.873", "H -1.147 1.700 -1.738", "H 1.848 -1.824 -1.886", "H 1.921 -0.214 -2.005", "H 1.673 2.455 2.783", "H 0.476 1.932 3.643"], "saddle 6": ["O -2.421 -1.535 0.185", "Si -0.879 -2.095 0.559", "O -0.787 -2.583 2.102", "O -0.507 -3.410 -0.307", "O 0.017 -0.782 0.195", "Hf -0.221 1.300 0.949", "F 1.682 1.529 0.448", "F -1.050 0.230 2.437", "F -1.127 3.038 1.170", "F -2.328 0.818 0.186", "O 1.666 1.114 -2.881", "O -0.336 1.826 -1.229", "O 1.773 -1.111 -1.430", "O 0.849 1.979 2.840", "H -3.229 -2.005 0.452", "H -0.875 -1.871 2.759", "H -0.563 -3.395 -1.275", "H -2.501 -0.238 0.164", "H 0.899 -0.928 -0.601", "H 2.437 1.705 -2.873", "H 1.437 0.995 -3.818", "H -1.175 1.729 -1.706", "H 0.396 1.593 -1.862", "H 2.631 -1.199 -0.983", "H 1.829 -0.297 -2.010", "H 1.820 1.987 2.838", "H 0.566 1.606 3.692"], "intermediate 4": ["O -3.051 0.748 -1.412", "Si -1.684 1.066 -0.583", "O -2.013 2.069 0.698", "O -0.666 1.791 -1.658", "O -0.914 -0.187 0.037", "Hf 0.436 -1.423 0.866", "F 0.676 -2.541 -0.797", "F -0.757 -2.791 1.674", "F 0.412 -0.363 2.638", "F 2.063 -0.308 0.314", "O 1.739 0.792 -1.998", "O 1.372 -1.414 -3.150", "O -1.005 1.657 3.004", "O 2.089 -2.660 1.846", "H -3.838 0.433 -0.942", "H -2.553 2.868 0.583", "H -0.978 2.496 -2.247", "H 1.584 -0.085 -2.556", "H 1.066 -1.942 -2.376", "H -0.402 0.836 2.889", "H 1.962 0.460 -1.078", "H 0.839 1.242 -1.917", "H -0.448 2.410 3.276", "H -1.419 1.874 2.085", "H 0.632 -1.412 -3.778", "H 2.965 -2.293 2.053", "H 1.893 -3.322 2.530"], "saddle 7": ["O -2.241 -0.848 -1.624", "Si -1.770 0.375 -0.644", "O -0.971 1.576 -1.433", "O -3.008 1.088 0.128", "O -0.671 -0.306 0.357", "Hf 0.853 -1.942 0.375", "F 1.887 -3.581 0.042", "F 2.222 -0.987 1.464", "F 1.615 -1.012 -1.288", "F -0.071 -2.640 1.984", "O 1.647 1.545 -1.231", "O 2.182 1.713 1.277", "O -0.192 1.043 2.314", "O -0.672 -2.897 -0.975", "H -2.921 -0.741 -2.307", "H -1.438 2.228 -1.979", "H -3.686 0.552 0.567", "H 0.656 1.700 -1.335", "H 1.885 1.722 -0.247", "H -0.858 1.732 2.481", "H 1.756 0.550 -1.350", "H -0.477 0.362 1.343", "H 2.872 2.309 1.610", "H 0.655 1.500 2.064", "H 2.488 0.794 1.443", "H -1.357 -2.306 -1.379", "H -0.388 -3.529 -1.656"]}, "notes_on_the_results": {"doubts": ["For intermediate 1: Psi4's energy in water changes by 0.05 eV on another tiling of its cavity.", "The structures' own method gives a barrier 41 kJ/mol higher, so ωB97M-V's own saddle may lie elsewhere."]}, "run_times": ["search by a learned potential (OrbMol-v2) plus a model of solvation (27 atoms): 714 s on 32 vCPUs (AMD EPYC).", "convergence of saddles, with the descents to their ends, by B3LYP-D4 in C-PCM water, in PySCF, 17 runs (27 atoms): 418 to 3,315 s each on 16 vCPUs (AMD EPYC, Intel Xeon).", "relaxation of the lowest candidates by B3LYP-D4 in C-PCM water, in PySCF, 13 runs (27 atoms): 55 to 814 s each on 16 vCPUs (AMD EPYC, Intel Xeon).", "search by a learned potential (OrbMol-v2) plus a model of solvation, 5 runs (12 to 27 atoms): 99 to 2,723 s each on 16 vCPUs (AMD EPYC, Intel Xeon).", "vibrations by B3LYP-D4 in C-PCM water, in PySCF, 17 runs (27 atoms): 575 to 1,743 s each on 32 vCPUs (AMD EPYC, Intel Xeon).", "def2-TZVPD single points in PySCF, in four functionals in SMD water, and in ωB97M-V also in C-PCM and a vacuum, 20 runs (27 atoms): 692 to 1,021 s each on 8 vCPUs (AMD EPYC, Intel Xeon).", "relaxation of the lowest candidates by B3LYP-D4 in C-PCM water, in PySCF (12 atoms): 825 s on 8 vCPUs (AMD EPYC).", "vibrations by B3LYP-D4 in C-PCM water, in PySCF (12 atoms): 134 s on 16 vCPUs (AMD EPYC).", "relaxation of the lowest candidates by B3LYP-D4 in C-PCM water, in PySCF, 8 runs (2 to 15 atoms): 12 to 165 s each on 4 vCPUs (AMD EPYC, Intel Xeon).", "vibrations by B3LYP-D4 in C-PCM water, in PySCF, 4 runs (2 to 15 atoms): 7 to 311 s each on 4 vCPUs (AMD EPYC).", "search by a learned potential (OrbMol-v2) plus a model of solvation, 3 runs (2 to 9 atoms): 11 to 208 s each on 4 vCPUs (AMD EPYC).", "ωB97M-V/def2-QZVPPD single point in SMD water, in PySCF, 13 runs (27 atoms): 370 to 722 s each on 16 vCPUs (AMD EPYC, Intel Xeon).", "def2-TZVPD single points in PySCF, in four functionals in SMD water, and in ωB97M-V also in C-PCM and a vacuum, 5 runs (2 to 15 atoms): 11 to 401 s each on 4 vCPUs (AMD EPYC, Intel Xeon).", "ωB97M-V/def2-QZVPPD single point in SMD water, in PySCF, 2 runs (12 to 15 atoms): 108 to 175 s each on 4 vCPUs (AMD EPYC)."]}